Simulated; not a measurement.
{"formula": "Ba2FeInO6", "space_group": "Fm-3m", "property": "band gap", "method": {"name": "HSE06, without phonons or spin–orbit coupling", "program": "dft", "known_error": "In our tests HSE06 left no gap in two magnets that are measured to have one of about 1 eV or more."}, "notes": ["The calculation keeps the crystal's symmetry, so it could miss a gap that needs orbitals or charges to order, or atoms to pair.", "The remaining notes are on the crystal's structure and ground state.", "r²SCAN+U can choose the wrong magnetic order, or give one to a crystal that really has none."], "caution": "The crystal's structure or ground state is in some doubt; see the notes after the results.", "structure": {"cell": {"a": 8.113}, "sites": [["Ba", "8c", 0.25, 0.25, 0.25], ["Fe", "4a", 0, 0, 0], ["In", "4b", 0.5, 0.5, 0.5], ["O", "24e", 0.235, 0, 0]], "relaxed_in": "r²SCAN+U (U = 2.5 eV on Fe)", "starting_structure": "a calculated one from the Alexandria database"}, "values": {"band_gap_eV": 0.0, "sizes_of_the_largest_moments_within_atomic_spheres_μB": {"Fe": 2.93}}, "ground_state": {"method": "r²SCAN+U", "program": "dft", "energy_above_hull_meV_per_atom": 45, "band_gap_eV": 0.0, "magnetic_order": "ferromagnetic"}, "notes_on_the_results": {"notes": ["The valence and conduction bands overlap, by at least 0.17 eV.", "It isn't counted as a half-metal in HSE06: the minority spin has a gap of 2.62 eV, but the Fermi level lies at or beyond its lower edge.", "The remaining notes are on the crystal's structure and ground state.", "The crystal comes out as a metal with its U, which suits insulators: a U favours moments, and an order of charges or orbitals that would open a gap can be missed."]}, "run_times": {"this_property": ["HSE06 single point with band energies, 2 runs (10 atoms, 5×5×5 k-mesh, bands at 8 k-points, spin-polarised): 34 to 35 s each on 16 vCPUs (AMD EPYC).", "PBEsol+U single point, 6 runs (10 atoms, 16 k-points, spin-polarised): 6 to 8 s each on 4 vCPUs (AMD EPYC), summing to 43 s.", "PBEsol+U search for the lowest filling of the orbitals (10 atoms, 16 k-points, spin-polarised, light settings): 3 s on 4 vCPUs (AMD EPYC).", "Together these used 21 vCPU-minutes."]}}